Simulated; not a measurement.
{"material": "amorphous AlNbO₄ on GaN", "family": "amorphous insulators on GaN and silicon carbide", "design": {"channel": "GaN", "host": "Nb", "guest": "Al", "share": 0.5, "nitrogen": 0}, "what": "one periodic stack of amorphous AlNbO₄ and GaN(0001), with two interfaces", "formula": "Al19Ga120Nb19H18N120O85", "method": "Quenched from the melt with the learned potential PET-MAD, and partly relaxed in r²SCAN with the channel's inner planes held. The barriers use this stack's line-up, HSE06 edges for the channel, and dielectric-dependent PBE0 edges for the vibrating glass. The channel is two mirrored halves, whose backs are capped with hydrogen and face each other across a gap.", "check_against_measurements": {"summary": "Barriers for holes were compared with 18 photoemission values from three groups, mostly of simple oxides on GaN. A change of insulator within one group's values was 0.63 eV off, against 1.03 eV for predicting no change, but among the metal oxides alone it was hardly better than predicting no change. Barriers for electrons failed the same check (1.6 eV off, no better than no change), and oxynitrides, the interface's own dipole and the other properties are unchecked.", "properties": {"barrier for holes": {"bar": "missed, with an error in a change of 0.63 eV, where 0.5 was allowed and predicting no change gives 1.03", "least_change_taken_as_resolved": "0.65 eV"}}, "failed": {"barrier for electrons": "an error in a change of 1.63 eV, against a bar of 0.50 and 1.60 for predicting no change"}}, "known_limit": "Against 12 measured cases on GaN and SiC, ten of this method's conduction edges were within about 0.8 eV, as often high as low. MgO's was about 3 eV too low, and that of an oxide of Al and Ti 1.5 eV too high. So a change in the barrier for electrons between insulators was no better than predicting none.", "caveats": ["By our own rule, a cell is partly crystallised if its cations' strongest Bragg peak is over half a perfect crystal's. Glassy ones have 0.15 to 0.4 of it, and some lie between.", "The hybrid's gaps of these glasses can miss those of real films by about 2 eV either way. Silica's is 9.9 eV against a measured 8.9 (Afanas'ev and Stesmans, 2000), and MgO's barriers on GaN are 2.3 eV for holes and 0.1 for electrons, against a measured 1.2 and 2.8 (Supardan and colleagues, 2019)."], "against_photoemission": "This very pair wasn't compared. In the check's Al₂O₃ on GaN, the insulator's conduction edge over the channel's valence edge is 0.13 eV above the median of 3 series of measurements (whose values span 0.8 eV), and the barrier for holes is within 0.1 eV of the median of 2 series of measurements (whose values span 0.8 eV). In the check's Al₀.₆₄Ti₀.₃₆O₁.₆₈ on GaN, the insulator's conduction edge over the channel's valence edge is 1.55 eV above one group's measured value, and the barrier for holes is 0.66 eV above one group's measured value. This design may miss by another amount.", "quench_ps": 13.8, "partly_crystallised": false, "strongest_bragg_peak_of_the_cations": 0.225, "barriers_ev": {"electrons": 1.558, "holes": 1.156}, "r2scan_gap_at_one_k_point_ev": 1.598, "largest_force_left_ev_angstrom": 0.062, "structure_from_learned_potential": {"lattice_angstrom": [[9.567, 5.524, 0.0], [-9.567, 5.524, 0.0], [0.0, 0.0, 47.916]], "sites_fractional": [["Ga", 0.0072, 0.5038, 0.5835], ["Ga", 0.1738, 0.8358, 0.5858], ["Ga", 0.0062, 0.0169, 0.5862], ["Ga", 0.162, 0.3166, 0.5848], ["Ga", 0.3298, 0.6564, 0.5861], ["Ga", 0.343, 0.1694, 0.5832], ["Ga", 0.5032, 0.4988, 0.5852], ["Ga", 0.6694, 0.8315, 0.5861], ["Ga", 0.5067, 0.0002, 0.589], ["Ga", 0.6695, 0.3356, 0.5837], ["Ga", 0.8365, 0.6706, 0.5782], ["Ga", 0.8346, 0.1705, 0.5884], ["N", 0.1704, 0.669, 0.5711], ["N", 0.3424, 0.0011, 0.5726], ["N", 0.1758, 0.1634, 0.5696], ["N", 0.3323, 0.4885, 0.5722], ["N", 0.4998, 0.8277, 0.5741], ["N", 0.5078, 0.3382, 0.5703], ["N", 0.6677, 0.6664, 0.5707], ["N", 0.832, 0.0029, 0.5735], ["N", 0.671, 0.1682, 0.5726], ["N", 0.8395, 0.5043, 0.5711], ["N", 0.0036, 0.8427, 0.5739], ["N", 0.0024, 0.3318, 0.5725], ["Ga", 0.1677, 0.6672, 0.5311], ["Ga", 0.3357, 0.0004, 0.5319], ["Ga", 0.1682, 0.1668, 0.5301], ["Ga", 0.333, 0.4982, 0.5316], ["Ga", 0.4995, 0.8329, 0.5326], ["Ga", 0.5009, 0.3343, 0.5306], ["Ga", 0.6648, 0.6665, 0.5302], ["Ga", 0.8328, 0.0008, 0.5322], ["Ga", 0.667, 0.1656, 0.532], ["Ga", 0.8338, 0.4989, 0.5302], ["Ga", 0.003, 0.8372, 0.5313], ["Ga", 1.0, 0.332, 0.5315], ["N", 0.0, 0.5, 0.518], ["N", 0.1667, 0.8333, 0.518], ["N", 0.0, 0.0, 0.518], ["N", 0.1667, 0.3333, 0.518], ["N", 0.3333, 0.6667, 0.518], ["N", 0.3333, 0.1667, 0.518], ["N", 0.5, 0.5, 0.518], ["N", 0.6667, 0.8333, 0.518], ["N", 0.5, 0.0, 0.518], ["N", 0.6667, 0.3333, 0.518], ["N", 0.8333, 0.6667, 0.518], ["N", 0.8333, 0.1667, 0.518], ["Ga", 0.0, 0.5, 0.4772], ["Ga", 0.1667, 0.8333, 0.4772], ["Ga", 0.0, 0.0, 0.4772], ["Ga", 0.1667, 0.3333, 0.4772], ["Ga", 0.3333, 0.6667, 0.4772], ["Ga", 0.3333, 0.1667, 0.4772], ["Ga", 0.5, 0.5, 0.4772], ["Ga", 0.6667, 0.8333, 0.4772], ["Ga", 0.5, 0.0, 0.4772], ["Ga", 0.6667, 0.3333, 0.4772], ["Ga", 0.8333, 0.6667, 0.4772], ["Ga", 0.8333, 0.1667, 0.4772], ["N", 0.1667, 0.6667, 0.4638], ["N", 0.3333, 1.0, 0.4638], ["N", 0.1667, 0.1667, 0.4638], ["N", 0.3333, 0.5, 0.4638], ["N", 0.5, 0.8333, 0.4638], ["N", 0.5, 0.3333, 0.4638], ["N", 0.6667, 0.6667, 0.4638], ["N", 0.8333, 1.0, 0.4638], ["N", 0.6667, 0.1667, 0.4638], ["N", 0.8333, 0.5, 0.4638], ["N", 0.0, 0.8333, 0.4638], ["N", 1.0, 0.3333, 0.4638], ["Ga", 0.1667, 0.6667, 0.423], ["Ga", 0.3333, 1.0, 0.423], ["Ga", 0.1667, 0.1667, 0.423], ["Ga", 0.3333, 0.5, 0.423], ["Ga", 0.5, 0.8333, 0.423], ["Ga", 0.5, 0.3333, 0.423], ["Ga", 0.6667, 0.6667, 0.423], ["Ga", 0.8333, 1.0, 0.423], ["Ga", 0.6667, 0.1667, 0.423], ["Ga", 0.8333, 0.5, 0.423], ["Ga", 0.0, 0.8333, 0.423], ["Ga", 1.0, 0.3333, 0.423], ["N", 0.0, 0.5, 0.4096], ["N", 0.1667, 0.8333, 0.4096], ["N", 0.0, 0.0, 0.4096], ["N", 0.1667, 0.3333, 0.4096], ["N", 0.3333, 0.6667, 0.4096], ["N", 0.3333, 0.1667, 0.4096], ["N", 0.5, 0.5, 0.4096], ["N", 0.6667, 0.8333, 0.4096], ["N", 0.5, 0.0, 0.4096], ["N", 0.6667, 0.3333, 0.4096], ["N", 0.8333, 0.6667, 0.4096], ["N", 0.8333, 0.1667, 0.4096], ["Ga", 0.0, 0.5, 0.3688], ["Ga", 0.1667, 0.8333, 0.3688], ["Ga", 0.0, 0.0, 0.3688], ["Ga", 0.1667, 0.3333, 0.3688], ["Ga", 0.3333, 0.6667, 0.3688], ["Ga", 0.3333, 0.1667, 0.3688], ["Ga", 0.5, 0.5, 0.3688], ["Ga", 0.6667, 0.8333, 0.3688], ["Ga", 0.5, 0.0, 0.3688], ["Ga", 0.6667, 0.3333, 0.3688], ["Ga", 0.8333, 0.6667, 0.3688], ["Ga", 0.8333, 0.1667, 0.3688], ["N", 0.1667, 0.6667, 0.3554], ["N", 0.3333, 1.0, 0.3554], ["N", 0.1667, 0.1667, 0.3554], ["N", 0.3333, 0.5, 0.3554], ["N", 0.5, 0.8333, 0.3554], ["N", 0.5, 0.3333, 0.3554], ["N", 0.6667, 0.6667, 0.3554], ["N", 0.8333, 1.0, 0.3554], ["N", 0.6667, 0.1667, 0.3554], ["N", 0.8333, 0.5, 0.3554], ["N", 0.0, 0.8333, 0.3554], ["N", 1.0, 0.3333, 0.3554], ["H", 0.3333, 1.0, 0.3341], ["H", 0.1667, 0.1667, 0.3341], ["H", 0.3333, 0.5, 0.3341], ["H", 0.5, 0.8333, 0.3341], ["H", 0.6667, 0.6667, 0.3341], ["H", 0.6667, 0.1667, 0.3341], ["H", 0.8333, 0.5, 0.3341], ["H", 0.0, 0.8333, 0.3341], ["H", 1.0, 0.3333, 0.3341], ["Ga", 0.0029, 0.5055, 0.9992], ["Ga", 0.17, 0.8387, 0.0001], ["Ga", 0.9975, 0.0003, 0.0004], ["Ga", 0.1722, 0.3412, 0.0006], ["Ga", 0.3414, 0.671, 0.0009], ["Ga", 0.336, 0.1729, 0.0013], ["Ga", 0.5008, 0.4991, 0.0017], ["Ga", 0.6656, 0.838, 0.0022], ["Ga", 0.5041, 0.0065, 0.0017], ["Ga", 0.6645, 0.3363, 0.9972], ["Ga", 0.8322, 0.6699, 0.998], ["Ga", 0.8361, 0.1723, 0.0011], ["N", 0.1719, 0.6721, 0.012], ["N", 0.3351, 0.005, 0.0137], ["N", 0.1653, 0.1697, 0.0128], ["N", 0.3355, 0.5029, 0.0149], ["N", 0.5015, 0.8391, 0.0147], ["N", 0.501, 0.3339, 0.0148], ["N", 0.6671, 0.6696, 0.0133], ["N", 0.8352, 0.0047, 0.0138], ["N", 0.6714, 0.1743, 0.0135], ["N", 0.8342, 0.5043, 0.0115], ["N", 0.9996, 0.8336, 0.013], ["N", 0.0047, 0.3396, 0.0136], ["Ga", 0.1673, 0.6672, 0.0537], ["Ga", 0.3335, 0.0006, 0.0544], ["Ga", 0.1666, 0.1673, 0.0541], ["Ga", 0.3336, 0.5001, 0.0548], ["Ga", 0.5, 0.8339, 0.0549], ["Ga", 0.5007, 0.3331, 0.0546], ["Ga", 0.6671, 0.6666, 0.0541], ["Ga", 0.834, 0.0011, 0.0545], ["Ga", 0.6676, 0.1687, 0.054], ["Ga", 0.8328, 0.5002, 0.053], ["Ga", 0.9994, 0.8327, 0.0539], ["Ga", 0.001, 0.3345, 0.0542], ["N", 0.0, 0.5, 0.0676], ["N", 0.1667, 0.8333, 0.0676], ["N", 0.0, 0.0, 0.0676], ["N", 0.1667, 0.3333, 0.0676], ["N", 0.3333, 0.6667, 0.0676], ["N", 0.3333, 0.1667, 0.0676], ["N", 0.5, 0.5, 0.0676], ["N", 0.6667, 0.8333, 0.0676], ["N", 0.5, 0.0, 0.0676], ["N", 0.6667, 0.3333, 0.0676], ["N", 0.8333, 0.6667, 0.0676], ["N", 0.8333, 0.1667, 0.0676], ["Ga", 0.0, 0.5, 0.1084], ["Ga", 0.1667, 0.8333, 0.1084], ["Ga", 0.0, 0.0, 0.1084], ["Ga", 0.1667, 0.3333, 0.1084], ["Ga", 0.3333, 0.6667, 0.1084], ["Ga", 0.3333, 0.1667, 0.1084], ["Ga", 0.5, 0.5, 0.1084], ["Ga", 0.6667, 0.8333, 0.1084], ["Ga", 0.5, 0.0, 0.1084], ["Ga", 0.6667, 0.3333, 0.1084], ["Ga", 0.8333, 0.6667, 0.1084], ["Ga", 0.8333, 0.1667, 0.1084], ["N", 0.1667, 0.6667, 0.1218], ["N", 0.3333, 1.0, 0.1218], ["N", 0.1667, 0.1667, 0.1218], ["N", 0.3333, 0.5, 0.1218], ["N", 0.5, 0.8333, 0.1218], ["N", 0.5, 0.3333, 0.1218], ["N", 0.6667, 0.6667, 0.1218], ["N", 0.8333, 1.0, 0.1218], ["N", 0.6667, 0.1667, 0.1218], ["N", 0.8333, 0.5, 0.1218], ["N", 0.0, 0.8333, 0.1218], ["N", 1.0, 0.3333, 0.1218], ["Ga", 0.1667, 0.6667, 0.1626], ["Ga", 0.3333, 1.0, 0.1626], ["Ga", 0.1667, 0.1667, 0.1626], ["Ga", 0.3333, 0.5, 0.1626], ["Ga", 0.5, 0.8333, 0.1626], ["Ga", 0.5, 0.3333, 0.1626], ["Ga", 0.6667, 0.6667, 0.1626], ["Ga", 0.8333, 1.0, 0.1626], ["Ga", 0.6667, 0.1667, 0.1626], ["Ga", 0.8333, 0.5, 0.1626], ["Ga", 0.0, 0.8333, 0.1626], ["Ga", 1.0, 0.3333, 0.1626], ["N", 0.0, 0.5, 0.176], ["N", 0.1667, 0.8333, 0.176], ["N", 0.0, 0.0, 0.176], ["N", 0.1667, 0.3333, 0.176], ["N", 0.3333, 0.6667, 0.176], ["N", 0.3333, 0.1667, 0.176], ["N", 0.5, 0.5, 0.176], ["N", 0.6667, 0.8333, 0.176], ["N", 0.5, 0.0, 0.176], ["N", 0.6667, 0.3333, 0.176], ["N", 0.8333, 0.6667, 0.176], ["N", 0.8333, 0.1667, 0.176], ["Ga", 0.0, 0.5, 0.2168], ["Ga", 0.1667, 0.8333, 0.2168], ["Ga", 0.0, 0.0, 0.2168], ["Ga", 0.1667, 0.3333, 0.2168], ["Ga", 0.3333, 0.6667, 0.2168], ["Ga", 0.3333, 0.1667, 0.2168], ["Ga", 0.5, 0.5, 0.2168], ["Ga", 0.6667, 0.8333, 0.2168], ["Ga", 0.5, 0.0, 0.2168], ["Ga", 0.6667, 0.3333, 0.2168], ["Ga", 0.8333, 0.6667, 0.2168], ["Ga", 0.8333, 0.1667, 0.2168], ["N", 0.1667, 0.6667, 0.2302], ["N", 0.3333, 1.0, 0.2302], ["N", 0.1667, 0.1667, 0.2302], ["N", 0.3333, 0.5, 0.2302], ["N", 0.5, 0.8333, 0.2302], ["N", 0.5, 0.3333, 0.2302], ["N", 0.6667, 0.6667, 0.2302], ["N", 0.8333, 1.0, 0.2302], ["N", 0.6667, 0.1667, 0.2302], ["N", 0.8333, 0.5, 0.2302], ["N", 0.0, 0.8333, 0.2302], ["N", 1.0, 0.3333, 0.2302], ["H", 0.3333, 1.0, 0.2515], ["H", 0.1667, 0.1667, 0.2515], ["H", 0.3333, 0.5, 0.2515], ["H", 0.5, 0.8333, 0.2515], ["H", 0.6667, 0.6667, 0.2515], ["H", 0.6667, 0.1667, 0.2515], ["H", 0.8333, 0.5, 0.2515], ["H", 0.0, 0.8333, 0.2515], ["H", 1.0, 0.3333, 0.2515], ["O", 0.3928, 0.872, 0.9137], ["O", 0.1901, 0.3809, 0.9606], ["O", 0.5454, 0.5198, 0.6233], ["Nb", 0.8364, 0.9629, 0.7661], ["Al", 0.0046, 0.9014, 0.8225], ["Nb", 0.1633, 0.0128, 0.9442], ["O", 0.5244, 0.1938, 0.664], ["O", 0.3822, 0.357, 0.6685], ["Nb", 0.714, 0.3935, 0.76], ["O", 0.663, 0.5151, 0.6686], ["O", 0.9001, 0.4824, 0.848], ["O", 0.8922, 0.9699, 0.8102], ["Al", 0.9789, 0.1899, 0.6454], ["Al", 0.4427, 0.0964, 0.8373], ["O", 0.8808, 0.5113, 0.7799], ["O", 0.3693, 0.879, 0.6691], ["O", 0.8531, 0.4133, 0.6719], ["Nb", 0.9792, 0.1539, 0.7175], ["O", 0.5901, 0.2188, 0.8567], ["O", 0.3184, 0.1779, 0.9614], ["O", 0.0312, 0.9029, 0.8569], ["O", 0.1604, 0.9818, 0.9074], ["O", 0.8009, 0.7792, 0.7655], ["O", 0.6864, 0.9623, 0.7827], ["Al", 0.4894, 0.6984, 0.8429], ["O", 0.3488, 0.7538, 0.7165], ["O", 0.3946, 0.6627, 0.9644], ["Al", 0.1522, 0.8841, 0.8761], ["Al", 0.8299, 0.3623, 0.6382], ["Al", 0.7712, 0.4779, 0.6921], ["O", 0.2854, 0.5259, 0.6966], ["O", 0.0467, 0.1521, 0.6151], ["O", 0.1878, 0.231, 0.7077], ["Nb", 0.7473, 0.7885, 0.9385], ["O", 0.5169, 0.0099, 0.9641], ["O", 0.2737, 0.5677, 0.9122], ["Nb", 0.7068, 0.4101, 0.8557], ["Nb", 0.9429, 0.8198, 0.6972], ["Al", 0.1411, 0.5155, 0.6412], ["O", 0.0208, 0.338, 0.7213], ["O", 0.8174, 0.6954, 0.9595], ["O", 0.9981, 0.9865, 0.9611], ["Nb", 0.9957, 0.5718, 0.8144], ["O", 0.2483, 0.5386, 0.7625], ["Al", 0.2439, 0.366, 0.6821], ["O", 0.7975, 0.8015, 0.6745], ["O", 0.3118, 0.1943, 0.7559], ["O", 0.0723, 0.6199, 0.7318], ["O", 0.4589, 0.976, 0.8144], ["O", 0.9103, 0.3133, 0.9083], ["O", 0.1225, 0.3564, 0.6553], ["O", 0.6279, 0.3277, 0.9608], ["O", 0.8465, 0.2118, 0.6282], ["Nb", 0.1728, 0.5416, 0.7291], ["O", 0.6372, 0.8797, 0.846], ["O", 0.684, 0.8644, 0.9637], ["O", 0.3214, 0.0312, 0.7134], ["Nb", 0.5246, 0.0408, 0.9266], ["O", 0.4148, 0.2096, 0.8159], ["O", 0.6712, 0.4756, 0.8237], ["O", 0.1405, 0.0242, 0.8014], ["O", 0.3083, 0.9557, 0.8547], ["Nb", 0.0001, 0.3431, 0.9417], ["Nb", 0.4386, 0.9557, 0.719], ["O", 0.5018, 0.7052, 0.6659], ["Al", 0.5357, 0.5258, 0.8926], ["Nb", 0.7854, 0.0317, 0.8319], ["Nb", 0.7192, 0.6352, 0.7965], ["Al", 0.1968, 0.8043, 0.656], ["O", 0.6735, 0.4916, 0.8858], ["O", 0.9067, 0.7216, 0.8117], ["O", 0.1769, 0.8329, 0.6224], ["O", 0.992, 0.4877, 0.622], ["O", 0.6173, 0.4875, 0.7687], ["O", 0.267, 0.3637, 0.802], ["Nb", 0.8803, 0.1093, 0.9012], ["Nb", 0.5046, 0.3308, 0.6468], ["O", 0.1354, 0.7263, 0.8864], ["O", 0.4758, 0.4608, 0.9644], ["O", 0.5808, 0.6583, 0.92], ["O", 0.7998, 0.997, 0.7285], ["O", 0.0805, 0.8396, 0.6742], ["O", 0.4936, 0.9843, 0.7549], ["Al", 0.2552, 0.5165, 0.7987], ["O", 0.7351, 0.1482, 0.8162], ["O", 0.694, 0.0643, 0.9103], ["O", 0.4717, 0.1717, 0.9196], ["O", 0.7104, 0.8011, 0.6222], ["O", 0.0812, 0.4706, 0.8085], ["O", 0.4191, 0.395, 0.9164], ["O", 0.0092, 0.1319, 0.7591], ["O", 0.0429, 0.1945, 0.9215], ["Al", 0.5886, 0.0518, 0.7879], ["O", 0.8428, 0.9213, 0.9099], ["O", 0.1804, 0.8749, 0.9618], ["O", 0.686, 0.3598, 0.6218], ["O", 0.3675, 0.6762, 0.8148], ["O", 0.5897, 0.0343, 0.6947], ["O", 0.5527, 0.0125, 0.6252], ["Al", 0.2283, 0.1105, 0.7251], ["O", 0.376, 0.7482, 0.8624], ["Nb", 0.6363, 0.6745, 0.6517], ["Al", 0.5253, 0.0348, 0.6598], ["Al", 0.4821, 0.3136, 0.943], ["O", 0.0131, 0.4969, 0.9608], ["O", 0.6347, 0.2247, 0.7759], ["Al", 0.3518, 0.7027, 0.6809], ["O", 0.3759, 0.2219, 0.6198], ["O", 0.7037, 0.3709, 0.7219], ["O", 0.9069, 0.1293, 0.8624], ["O", 0.9419, 0.1133, 0.6787], ["O", 0.1556, 0.7399, 0.8183], ["O", 0.0413, 0.9792, 0.7214], ["O", 0.489, 0.5695, 0.8627], ["Al", 0.2829, 0.7181, 0.8938], ["Al", 0.329, 0.8153, 0.8327], ["O", 0.2869, 0.5869, 0.6207], ["Nb", 0.3598, 0.5187, 0.9404], ["Nb", 0.2774, 0.2042, 0.7935], ["O", 0.8672, 0.1986, 0.9627], ["O", 0.6093, 0.6843, 0.8129], ["O", 0.8607, 0.6426, 0.7099], ["O", 0.1761, 0.6404, 0.6666]]}, "structure_after_r2scan": {"lattice_angstrom": [[9.567, 5.524, 0.0], [-9.567, 5.524, 0.0], [0.0, 0.0, 47.916]], "sites_fractional": [["Ga", 0.9973, 0.4953, 0.5849], ["Ga", 0.1696, 0.8314, 0.5856], ["Ga", 0.9989, 0.0083, 0.5888], ["Ga", 0.1755, 0.3475, 0.5844], ["Ga", 0.3214, 0.6462, 0.5849], ["Ga", 0.3325, 0.1655, 0.5835], ["Ga", 0.5044, 0.4962, 0.5845], ["Ga", 0.6638, 0.8269, 0.5867], ["Ga", 0.4993, 0.9955, 0.5904], ["Ga", 0.6614, 0.3283, 0.5845], ["Ga", 0.8366, 0.6692, 0.5786], ["Ga", 0.8302, 0.1631, 0.5876], ["N", 0.163, 0.6604, 0.5715], ["N", 0.3363, 0.9984, 0.5728], ["N", 0.1657, 0.1713, 0.5729], ["N", 0.3455, 0.499, 0.569], ["N", 0.4926, 0.8232, 0.575], ["N", 0.5012, 0.3315, 0.5705], ["N", 0.6681, 0.665, 0.5711], ["N", 0.827, 0.9963, 0.5734], ["N", 0.665, 0.1617, 0.5731], ["N", 0.8322, 0.4988, 0.5718], ["N", 0.003, 0.8405, 0.5734], ["N", 0.9975, 0.3278, 0.5723], ["Ga", 0.1664, 0.6658, 0.5312], ["Ga", 0.3353, 1.0, 0.5321], ["Ga", 0.1663, 0.1677, 0.5319], ["Ga", 0.3348, 0.4999, 0.5298], ["Ga", 0.4987, 0.8324, 0.533], ["Ga", 0.5002, 0.3335, 0.5307], ["Ga", 0.6648, 0.6665, 0.5305], ["Ga", 0.8325, 0.0, 0.5324], ["Ga", 0.6661, 0.1647, 0.5323], ["Ga", 0.8331, 0.4982, 0.5306], ["Ga", 0.0026, 0.837, 0.5314], ["Ga", 0.9991, 0.3314, 0.5316], ["N", 0.0, 0.5, 0.518], ["N", 0.1667, 0.8333, 0.518], ["N", 0.0, 0.0, 0.518], ["N", 0.1667, 0.3333, 0.518], ["N", 0.3333, 0.6667, 0.518], ["N", 0.3333, 0.1667, 0.518], ["N", 0.5, 0.5, 0.518], ["N", 0.6667, 0.8333, 0.518], ["N", 0.5, 0.0, 0.518], ["N", 0.6667, 0.3333, 0.518], ["N", 0.8333, 0.6667, 0.518], ["N", 0.8333, 0.1667, 0.518], ["Ga", 0.0, 0.5, 0.4772], ["Ga", 0.1667, 0.8333, 0.4772], ["Ga", 0.0, 0.0, 0.4772], ["Ga", 0.1667, 0.3333, 0.4772], ["Ga", 0.3333, 0.6667, 0.4772], ["Ga", 0.3333, 0.1667, 0.4772], ["Ga", 0.5, 0.5, 0.4772], ["Ga", 0.6667, 0.8333, 0.4772], ["Ga", 0.5, 0.0, 0.4772], ["Ga", 0.6667, 0.3333, 0.4772], ["Ga", 0.8333, 0.6667, 0.4772], ["Ga", 0.8333, 0.1667, 0.4772], ["N", 0.1667, 0.6667, 0.4638], ["N", 0.3333, 1.0, 0.4638], ["N", 0.1667, 0.1667, 0.4638], ["N", 0.3333, 0.5, 0.4638], ["N", 0.5, 0.8333, 0.4638], ["N", 0.5, 0.3333, 0.4638], ["N", 0.6667, 0.6667, 0.4638], ["N", 0.8333, 1.0, 0.4638], ["N", 0.6667, 0.1667, 0.4638], ["N", 0.8333, 0.5, 0.4638], ["N", 0.0, 0.8333, 0.4638], ["N", 1.0, 0.3333, 0.4638], ["Ga", 0.1667, 0.6667, 0.423], ["Ga", 0.3333, 1.0, 0.423], ["Ga", 0.1667, 0.1667, 0.423], ["Ga", 0.3333, 0.5, 0.423], ["Ga", 0.5, 0.8333, 0.423], ["Ga", 0.5, 0.3333, 0.423], ["Ga", 0.6667, 0.6667, 0.423], ["Ga", 0.8333, 1.0, 0.423], ["Ga", 0.6667, 0.1667, 0.423], ["Ga", 0.8333, 0.5, 0.423], ["Ga", 0.0, 0.8333, 0.423], ["Ga", 1.0, 0.3333, 0.423], ["N", 0.0, 0.5, 0.4096], ["N", 0.1667, 0.8333, 0.4096], ["N", 0.0, 0.0, 0.4096], ["N", 0.1667, 0.3333, 0.4096], ["N", 0.3333, 0.6667, 0.4096], ["N", 0.3333, 0.1667, 0.4096], ["N", 0.5, 0.5, 0.4096], ["N", 0.6667, 0.8333, 0.4096], ["N", 0.5, 0.0, 0.4096], ["N", 0.6667, 0.3333, 0.4096], ["N", 0.8333, 0.6667, 0.4096], ["N", 0.8333, 0.1667, 0.4096], ["Ga", 0.0, 0.5, 0.3688], ["Ga", 0.1667, 0.8333, 0.3688], ["Ga", 0.0, 0.0, 0.3688], ["Ga", 0.1667, 0.3333, 0.3688], ["Ga", 0.3333, 0.6667, 0.3688], ["Ga", 0.3333, 0.1667, 0.3688], ["Ga", 0.5, 0.5, 0.3688], ["Ga", 0.6667, 0.8333, 0.3688], ["Ga", 0.5, 0.0, 0.3688], ["Ga", 0.6667, 0.3333, 0.3688], ["Ga", 0.8333, 0.6667, 0.3688], ["Ga", 0.8333, 0.1667, 0.3688], ["N", 0.1667, 0.6667, 0.3554], ["N", 0.3333, 1.0, 0.3554], ["N", 0.1667, 0.1667, 0.3554], ["N", 0.3333, 0.5, 0.3554], ["N", 0.5, 0.8333, 0.3554], ["N", 0.5, 0.3333, 0.3554], ["N", 0.6667, 0.6667, 0.3554], ["N", 0.8333, 1.0, 0.3554], ["N", 0.6667, 0.1667, 0.3554], ["N", 0.8333, 0.5, 0.3554], ["N", 0.0, 0.8333, 0.3554], ["N", 1.0, 0.3333, 0.3554], ["H", 0.3333, 1.0, 0.3341], ["H", 0.1667, 0.1667, 0.3341], ["H", 0.3333, 0.5, 0.3341], ["H", 0.5, 0.8333, 0.3341], ["H", 0.6667, 0.6667, 0.3341], ["H", 0.6667, 0.1667, 0.3341], ["H", 0.8333, 0.5, 0.3341], ["H", 0.0, 0.8333, 0.3341], ["H", 1.0, 0.3333, 0.3341], ["Ga", 0.0006, 0.5032, 0.9989], ["Ga", 0.1692, 0.8375, 0.9999], ["Ga", 0.0002, 0.0013, 0.9995], ["Ga", 0.1674, 0.337, 0.0011], ["Ga", 0.3389, 0.6689, 0.0008], ["Ga", 0.3317, 0.1711, 0.0027], ["Ga", 0.498, 0.4975, 0.0021], ["Ga", 0.6649, 0.8365, 0.0021], ["Ga", 0.5021, 0.0039, 0.0018], ["Ga", 0.6603, 0.3327, 0.9964], ["Ga", 0.8307, 0.6697, 0.9976], ["Ga", 0.8379, 0.1729, 0.999], ["N", 0.1699, 0.6703, 0.012], ["N", 0.3341, 0.0035, 0.014], ["N", 0.1623, 0.1685, 0.0142], ["N", 0.3328, 0.5009, 0.0149], ["N", 0.4999, 0.8362, 0.0147], ["N", 0.5002, 0.3332, 0.015], ["N", 0.6658, 0.6682, 0.0133], ["N", 0.8352, 0.0041, 0.0128], ["N", 0.6711, 0.1722, 0.0125], ["N", 0.831, 0.5021, 0.0108], ["N", 0.9989, 0.8326, 0.0127], ["N", 0.0021, 0.3387, 0.0138], ["Ga", 0.1669, 0.6669, 0.0535], ["Ga", 0.3334, 0.0002, 0.0545], ["Ga", 0.1656, 0.167, 0.0545], ["Ga", 0.3331, 0.4998, 0.0548], ["Ga", 0.4998, 0.8335, 0.0548], ["Ga", 0.5009, 0.3333, 0.0547], ["Ga", 0.6671, 0.6666, 0.0541], ["Ga", 0.8344, 0.0016, 0.0538], ["Ga", 0.6681, 0.1687, 0.0534], ["Ga", 0.8322, 0.5, 0.0526], ["Ga", 0.9993, 0.8327, 0.0536], ["Ga", 0.0002, 0.3341, 0.0541], ["N", 0.0, 0.5, 0.0676], ["N", 0.1667, 0.8333, 0.0676], ["N", 0.0, 0.0, 0.0676], ["N", 0.1667, 0.3333, 0.0676], ["N", 0.3333, 0.6667, 0.0676], ["N", 0.3333, 0.1667, 0.0676], ["N", 0.5, 0.5, 0.0676], ["N", 0.6667, 0.8333, 0.0676], ["N", 0.5, 0.0, 0.0676], ["N", 0.6667, 0.3333, 0.0676], ["N", 0.8333, 0.6667, 0.0676], ["N", 0.8333, 0.1667, 0.0676], ["Ga", 0.0, 0.5, 0.1084], ["Ga", 0.1667, 0.8333, 0.1084], ["Ga", 0.0, 0.0, 0.1084], ["Ga", 0.1667, 0.3333, 0.1084], ["Ga", 0.3333, 0.6667, 0.1084], ["Ga", 0.3333, 0.1667, 0.1084], ["Ga", 0.5, 0.5, 0.1084], ["Ga", 0.6667, 0.8333, 0.1084], ["Ga", 0.5, 0.0, 0.1084], ["Ga", 0.6667, 0.3333, 0.1084], ["Ga", 0.8333, 0.6667, 0.1084], ["Ga", 0.8333, 0.1667, 0.1084], ["N", 0.1667, 0.6667, 0.1218], ["N", 0.3333, 1.0, 0.1218], ["N", 0.1667, 0.1667, 0.1218], ["N", 0.3333, 0.5, 0.1218], ["N", 0.5, 0.8333, 0.1218], ["N", 0.5, 0.3333, 0.1218], ["N", 0.6667, 0.6667, 0.1218], ["N", 0.8333, 1.0, 0.1218], ["N", 0.6667, 0.1667, 0.1218], ["N", 0.8333, 0.5, 0.1218], ["N", 0.0, 0.8333, 0.1218], ["N", 1.0, 0.3333, 0.1218], ["Ga", 0.1667, 0.6667, 0.1626], ["Ga", 0.3333, 1.0, 0.1626], ["Ga", 0.1667, 0.1667, 0.1626], ["Ga", 0.3333, 0.5, 0.1626], ["Ga", 0.5, 0.8333, 0.1626], ["Ga", 0.5, 0.3333, 0.1626], ["Ga", 0.6667, 0.6667, 0.1626], ["Ga", 0.8333, 1.0, 0.1626], ["Ga", 0.6667, 0.1667, 0.1626], ["Ga", 0.8333, 0.5, 0.1626], ["Ga", 0.0, 0.8333, 0.1626], ["Ga", 1.0, 0.3333, 0.1626], ["N", 0.0, 0.5, 0.176], ["N", 0.1667, 0.8333, 0.176], ["N", 0.0, 0.0, 0.176], ["N", 0.1667, 0.3333, 0.176], ["N", 0.3333, 0.6667, 0.176], ["N", 0.3333, 0.1667, 0.176], ["N", 0.5, 0.5, 0.176], ["N", 0.6667, 0.8333, 0.176], ["N", 0.5, 0.0, 0.176], ["N", 0.6667, 0.3333, 0.176], ["N", 0.8333, 0.6667, 0.176], ["N", 0.8333, 0.1667, 0.176], ["Ga", 0.0, 0.5, 0.2168], ["Ga", 0.1667, 0.8333, 0.2168], ["Ga", 0.0, 0.0, 0.2168], ["Ga", 0.1667, 0.3333, 0.2168], ["Ga", 0.3333, 0.6667, 0.2168], ["Ga", 0.3333, 0.1667, 0.2168], ["Ga", 0.5, 0.5, 0.2168], ["Ga", 0.6667, 0.8333, 0.2168], ["Ga", 0.5, 0.0, 0.2168], ["Ga", 0.6667, 0.3333, 0.2168], ["Ga", 0.8333, 0.6667, 0.2168], ["Ga", 0.8333, 0.1667, 0.2168], ["N", 0.1667, 0.6667, 0.2302], ["N", 0.3333, 1.0, 0.2302], ["N", 0.1667, 0.1667, 0.2302], ["N", 0.3333, 0.5, 0.2302], ["N", 0.5, 0.8333, 0.2302], ["N", 0.5, 0.3333, 0.2302], ["N", 0.6667, 0.6667, 0.2302], ["N", 0.8333, 1.0, 0.2302], ["N", 0.6667, 0.1667, 0.2302], ["N", 0.8333, 0.5, 0.2302], ["N", 0.0, 0.8333, 0.2302], ["N", 1.0, 0.3333, 0.2302], ["H", 0.3333, 1.0, 0.2515], ["H", 0.1667, 0.1667, 0.2515], ["H", 0.3333, 0.5, 0.2515], ["H", 0.5, 0.8333, 0.2515], ["H", 0.6667, 0.6667, 0.2515], ["H", 0.6667, 0.1667, 0.2515], ["H", 0.8333, 0.5, 0.2515], ["H", 0.0, 0.8333, 0.2515], ["H", 1.0, 0.3333, 0.2515], ["O", 0.3629, 0.8294, 0.9153], ["O", 0.1808, 0.3659, 0.9617], ["O", 0.5237, 0.4959, 0.6231], ["Nb", 0.7904, 0.9208, 0.7694], ["Al", 0.94, 0.8443, 0.8256], ["Nb", 0.1741, 0.008, 0.9426], ["O", 0.4931, 0.1653, 0.666], ["O", 0.3532, 0.3272, 0.6693], ["Nb", 0.6388, 0.3437, 0.7597], ["O", 0.6358, 0.4844, 0.6686], ["O", 0.841, 0.4226, 0.8444], ["O", 0.8347, 0.9203, 0.8132], ["Al", 0.9403, 0.1338, 0.6473], ["Al", 0.3763, 0.0438, 0.8381], ["O", 0.804, 0.4672, 0.7784], ["O", 0.3397, 0.844, 0.6714], ["O", 0.8175, 0.3702, 0.6733], ["Nb", 0.9386, 0.1109, 0.7201], ["O", 0.5186, 0.1678, 0.8586], ["O", 0.3069, 0.1792, 0.9646], ["O", 0.9628, 0.8381, 0.8601], ["O", 0.1267, 0.9557, 0.9068], ["O", 0.7432, 0.7342, 0.7673], ["O", 0.646, 0.9339, 0.7865], ["Al", 0.4297, 0.6507, 0.8443], ["O", 0.3084, 0.7082, 0.7175], ["O", 0.3799, 0.6501, 0.9639], ["Al", 0.0953, 0.8359, 0.8785], ["Al", 0.8022, 0.3271, 0.6391], ["Al", 0.7344, 0.4373, 0.6927], ["O", 0.2426, 0.4798, 0.6974], ["O", 0.9911, 0.0475, 0.6247], ["O", 0.1487, 0.1853, 0.7086], ["Nb", 0.7278, 0.7716, 0.9373], ["O", 0.5053, 0.988, 0.9642], ["O", 0.2125, 0.5215, 0.9163], ["Nb", 0.6493, 0.355, 0.8545], ["Nb", 0.9155, 0.7762, 0.6967], ["Al", 0.1052, 0.4601, 0.6404], ["O", 0.9867, 0.2954, 0.7253], ["O", 0.8107, 0.6939, 0.9592], ["O", 0.0188, 0.996, 0.9611], ["Nb", 0.9335, 0.5237, 0.8119], ["O", 0.2311, 0.4846, 0.7635], ["Al", 0.2074, 0.3205, 0.6834], ["O", 0.7714, 0.7653, 0.6747], ["O", 0.2576, 0.1434, 0.7582], ["O", 0.0473, 0.5762, 0.7406], ["O", 0.3943, 0.9239, 0.815], ["O", 0.8779, 0.3031, 0.9084], ["O", 0.0867, 0.3052, 0.6558], ["O", 0.6119, 0.3125, 0.9601], ["O", 0.8316, 0.1844, 0.6277], ["Nb", 0.1436, 0.4971, 0.7326], ["O", 0.5772, 0.834, 0.8468], ["O", 0.6675, 0.8451, 0.9634], ["O", 0.2813, 0.9874, 0.7153], ["Nb", 0.4861, 0.0045, 0.9271], ["O", 0.3445, 0.1561, 0.8173], ["O", 0.6059, 0.4202, 0.8236], ["O", 0.0771, 0.962, 0.804], ["O", 0.245, 0.9014, 0.8556], ["Nb", 0.0016, 0.3544, 0.9378], ["Nb", 0.3984, 0.9117, 0.7201], ["O", 0.4674, 0.6642, 0.6669], ["Al", 0.508, 0.4962, 0.8928], ["Nb", 0.7231, 0.9874, 0.8327], ["Nb", 0.6552, 0.5841, 0.7968], ["Al", 0.1746, 0.7673, 0.6551], ["O", 0.6353, 0.4502, 0.8844], ["O", 0.8418, 0.667, 0.8132], ["O", 0.1678, 0.8079, 0.6218], ["O", 0.9621, 0.4585, 0.623], ["O", 0.5438, 0.4387, 0.7694], ["O", 0.1892, 0.2998, 0.8058], ["Nb", 0.8529, 0.1054, 0.9013], ["Nb", 0.4788, 0.3035, 0.648], ["O", 0.0865, 0.6873, 0.8923], ["O", 0.4685, 0.4587, 0.9648], ["O", 0.5626, 0.6373, 0.9185], ["O", 0.7572, 0.9643, 0.7324], ["O", 0.0509, 0.7882, 0.6739], ["O", 0.4485, 0.9338, 0.7562], ["Al", 0.1969, 0.4615, 0.7997], ["O", 0.6648, 0.1047, 0.8199], ["O", 0.6597, 0.0544, 0.9105], ["O", 0.4062, 0.121, 0.9245], ["O", 0.6716, 0.7781, 0.6235], ["O", 0.0212, 0.4283, 0.802], ["O", 0.3968, 0.372, 0.9179], ["O", 0.9715, 0.0796, 0.7622], ["O", 0.0285, 0.1999, 0.9163], ["Al", 0.5317, 0.0084, 0.7899], ["O", 0.8208, 0.9212, 0.9124], ["O", 0.1859, 0.8699, 0.9615], ["O", 0.6616, 0.3305, 0.6227], ["O", 0.3026, 0.6207, 0.8169], ["O", 0.5545, 0.0022, 0.6972], ["O", 0.5254, 0.9918, 0.6273], ["Al", 0.186, 0.0646, 0.7265], ["O", 0.3155, 0.6989, 0.8641], ["Nb", 0.6089, 0.6465, 0.6518], ["Al", 0.4923, 0.0051, 0.6622], ["Al", 0.4614, 0.2975, 0.9448], ["O", 0.0087, 0.4944, 0.9606], ["O", 0.5694, 0.1767, 0.7767], ["Al", 0.3183, 0.6572, 0.6826], ["O", 0.3552, 0.1977, 0.6204], ["O", 0.6433, 0.3311, 0.7215], ["O", 0.8511, 0.0926, 0.8623], ["O", 0.8943, 0.0761, 0.6821], ["O", 0.0911, 0.6859, 0.8205], ["O", 0.0008, 0.9319, 0.7217], ["O", 0.4386, 0.5295, 0.8649], ["Al", 0.2342, 0.6772, 0.8968], ["Al", 0.2661, 0.7631, 0.834], ["O", 0.2223, 0.4947, 0.6129], ["Nb", 0.342, 0.5009, 0.9415], ["Nb", 0.2044, 0.1447, 0.795], ["O", 0.8813, 0.2065, 0.9614], ["O", 0.5483, 0.6337, 0.8143], ["O", 0.8352, 0.6009, 0.7105], ["O", 0.1643, 0.6036, 0.6618]]}, "definitions": "The barrier for holes is the channel's valence edge less the insulator's, and that for electrons is the insulator's conduction edge less the channel's. By our own rule, the glass's valence edge passes over one filled level for every 20 anions, which in oxides usually puts it 0.2 to 0.7 eV under the highest, and with nitrogen can put it further. Its conduction edge passes over up to as many empty levels that are spread over fewer than ten atoms.", "run_times": ["r²SCAN and HSE06 on the channel's crystal (4 atoms): 11 s on 16 vCPUs (Intel Xeon).", "melt, quench and vibrations of the glass with PET-MAD, 6 runs (108 atoms): 1,263 to 2,820 s each on 4 vCPUs (AMD EPYC, Intel Xeon).", "r²SCAN relaxation of the glass in the DFT code, 6 runs (108 atoms): 169 to 514 s each on 16 vCPUs (AMD EPYC, Intel Xeon).", "levels of the glass in the DFT code, once with HSE06 and twice with dielectric-dependent PBE0, 6 runs (108 atoms): 266 to 486 s each on 16 vCPUs (AMD EPYC, Intel Xeon).", "melt and quench of the insulator on the channel with PET-MAD, 10 runs (291 atoms): 1,407 to 2,378 s each on 16 vCPUs (AMD EPYC).", "r²SCAN relaxation of the stack in the DFT code, 10 runs (381 atoms): 387 to 877 s each on 16 vCPUs (AMD EPYC, Intel Xeon)."]}